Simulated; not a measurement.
{"formula": "Sr2LaPt4Ga3", "space_group": "P-4m2", "property": "relaxed structure and formation energy", "method": {"name": "r²SCAN", "program": "our DFT code", "known_error": "On alloys and other crystals with few anions or none in our tests, it missed measured formation enthalpies by 0.05 eV per atom and volumes by 1.5% on average. Its competing phases and elements may have used any of our builds. Put on one zero, their energies agreed within 0.13 meV per atom in nine of ten, but about one magnetic run in fifty ended in another state."}, "notes": ["A learned potential took the relaxation's first steps, and DFT finished it. No distortion of lower symmetry was looked for, except any that an order of spins or orbitals brings, so the crystal may be unstable against one.", "The values with spin–orbit coupling rest on a further run, with no atom moved. All the others leave it out. In our tests on six compounds, our DFT code and VASP differed by 0.01 eV per atom on average in the coupling's effect on the formation energy.", "The hull is built from a list of measured and predicted phases of these elements, in the same method. Most of those were relaxed by a learned potential and then loosely by DFT, which in a few left the potential's cell as it was.", "In our tests the cohesive energies of 22 transition metals missed by 0.4 eV per atom on average, and a compound carries its elements' errors in proportion.", "The states at the Fermi level are averaged over about 0.1 eV.", "A label such as Pt1 counts that element's sites, in the structure's order.", "Our list of phases has no other structure of this formula, so none was compared."], "values": {"formation_energy_eV_per_atom": -0.913, "energy_above_hull_meV_per_atom": 97, "cohesive_energy_eV_per_atom": 4.79, "band_gap_eV": 0.0, "states_at_fermi_level_per_eV_per_atom": 0.65, "unenhanced_sommerfeld_coefficient_mJ_per_K2_per_mol_of_atoms": 1.52, "density_g_per_cm3": 9.78, "volume_Å3_per_atom": 22.13, "magnetic_order": "none", "formation_energy_with_spin_orbit_eV_per_atom": -0.881, "band_gap_with_spin_orbit_eV": 0.0, "states_at_fermi_level_with_spin_orbit_per_eV_per_atom": 0.63, "dimensions_of_bonding": 3, "is_polar": false, "nearest_neighbours_Å": {"Pt–Ga": 2.53, "La–Pt": 2.85, "Sr–Pt": 3.31}, "neighbours": {"Sr": "8 Pt (4 at 3.31 and 4 at 3.43 Å), 7 Ga (4 at 3.39, 1 at 3.67 and 2 at 3.81 Å) and 2 La at 3.81 Å", "La": "4 Pt at 2.85 Å, 4 Ga at 3.16 Å and 4 Sr at 3.81 Å [distorted cuboctahedron]", "Pt1 and Pt2": "4 Ga at 2.55 Å, 4 Pt at 3.16 Å and 4 Sr at 3.31 Å", "Pt3": "3 Ga (1 at 2.53 and 2 at 2.85 Å), 2 La at 2.85 Å and 4 Sr at 3.43 Å", "Ga1": "4 Pt at 2.85 Å, 4 La at 3.16 Å and 4 Sr at 3.81 Å [distorted cuboctahedron]", "Ga2": "5 Pt (1 at 2.53 and 4 at 2.55 Å) and 4 Sr at 3.39 Å"}, "lowest_mixture_of_other_formulas": [{"formula": "LaPt2Ga2", "space_group": "P4/nmm", "share_of_atoms": 0.5, "formation_energy_eV_per_atom": -1.074, "structure_is_by_analogy": true}, {"formula": "Sr2Pt2Ga", "space_group": "C2/c", "share_of_atoms": 0.5, "formation_energy_eV_per_atom": -0.946, "structure_is_by_analogy": true}], "energy_above_that_mixture_meV_per_atom": 97}, "structure": {"cell": {"a": 4.476, "c": 11.047}, "sites": [["Sr", "2g", 0, 0.5, 0.2791], ["La", "1a", 0, 0, 0], ["Pt", "1c", 0.5, 0.5, 0.5], ["Pt", "1d", 0, 0, 0.5], ["Pt", "2g", 0, 0.5, 0.8403], ["Ga", "1b", 0.5, 0.5, 0], ["Ga", "2g", 0, 0.5, 0.6115]], "relaxed_in": "r²SCAN", "before_relaxation": {"source": "a calculated one from the Alexandria database", "space_group": "P-4m2", "cell": {"a": 4.509, "c": 11.141}, "sites": [["Sr", "2g", 0, 0.5, 0.2797], ["La", "1a", 0, 0, 0], ["Pt", "1c", 0.5, 0.5, 0.5], ["Pt", "1d", 0, 0, 0.5], ["Pt", "2g", 0, 0.5, 0.8407], ["Ga", "1b", 0.5, 0.5, 0], ["Ga", "2g", 0, 0.5, 0.612]]}}, "notes_on_the_results": {"notes": ["The formation energy is relative to fcc Sr (ferromagnetic in r²SCAN, unlike the real metal; the moments lower that metal by about 8 meV per Sr atom), double hcp La, fcc Pt and α-Ga.", "No lower state came from starting with parallel spins."]}, "run_times": {"relaxation_and_ground_state": ["The learned potential PET-MAD, first guess at the structure, which DFT may not use (10 atoms): 10 s on 4 vCPUs (AMD EPYC).", "Our DFT code, r²SCAN single point, 5 runs (10 atoms): from 13 s (75 k-points, spin-polarised) to 34 s (144 k-points, spin-polarised, light settings) on 4 vCPUs, summing to 2.0 min.", "Our DFT code, r²SCAN relaxation (10 atoms, 192 k-points, 5 steps): 43 s on 16 vCPUs (Intel Xeon).", "Our DFT code, r²SCAN single point with band energies (10 atoms, 196 k-points, bands at 121 k-points): 9 s on 16 vCPUs (AMD EPYC).", "Our DFT code, r²SCAN single point with density of states (10 atoms, 147 k-points, 1,176-point k-mesh for the density of states): 12 s on 16 vCPUs (AMD EPYC).", "Our DFT code, r²SCAN+SOC single point with density of states (10 atoms, 147 k-points, 1,176-point k-mesh for the density of states): 45 s on 16 vCPUs (AMD EPYC).", "Together these used 38 vCPU-minutes."]}}